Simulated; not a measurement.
{"material": "amorphous Ta₉₀Lu₁₀ oxide", "family": "amorphous high-κ oxides", "design": {"base": "Ta", "second": "Lu", "second_percent": 10, "third": null, "third_percent": 0, "fourth": null, "fourth_percent": 0, "nitrogen": 0}, "nominal_atomic_percent": {"Lu": 2.94, "O": 70.59, "Ta": 26.47}, "method": "The learned potential PET-MAD-S 1.6 cooled 6 melts of about 102 atoms (starting temperature 4100 to 4500 K) at 89 to 98 K/ps, with its pressure corrected to DFT's, to 45% of their starting temperature, and then to 300 K in a few ps. r²SCAN+rVV10 then relaxed each glass's atoms and volume at 0 K. Springs kept the hot anions from pairing. So fast a quench leaves more disorder than a real glass has, and the composition may really crystallise or unmix. VASP then calculated the cells in r²SCAN+rVV10 at one k-point, without spin. A cell counts as relaxed if no force is over 0.15 eV/Å. A learned potential proposes how the ions follow a strain or a field, and directions in which it slides are pinned. That can leave one cell's modulus a fifth too high. The moduli are Voigt's averages, an upper bound. Neighbours are counted within 1.32 times the cation's usual distance to its three nearest anions, and their means are over the cations. The mean bond length averages each kind of bond's median. The formation energy is from the elements' crystals and molecules, whose runs had their own cutoff and k-meshes, with no correction. The electrons' responses are plain r²SCAN's. The spectrum is of independent electrons on a finer mesh, with the empty bands raised by HSE06's shift. Tauc's line is fitted where α is 30,000 to 200,000 per cm, and no gap is given where it ends well below the cells' lowest transitions. The index is at 633 nm, from ε∞ in a finite field, with that spectrum's dispersion.", "check_against_measurements": {"summary": "Against measurements on dense films and bulk glasses of oxides and oxynitrides, this method's mean error, and its root-mean-square error in a change, were: density 1% low and 5% (45 cases); Young's modulus 18% low and 21% (29 cases); index 1% high and 3% (34 cases); dielectric constant κ 3% low and 37% (76 cases); Tauc gap 13% low and 23% (31 cases, and 1 with no value). Over amorphous materials of all sorts, they were 1% high and 2% for 50 bond lengths, and 1% high and 13% for 53 coordination numbers. No formation energy or thermal conductivity was compared.", "properties": {"density": {"bar": "met", "least_change_taken_as_resolved": "12%"}, "Young's modulus": {"bar": "missed, with an error in a change of 21% (23% among films), against a bar of 11% and 64% for predicting no change", "least_change_taken_as_resolved": "26%"}, "refractive index": {"bar": "missed, with an error in a change of 4.1% among films, against a bar of 3.5% and 19% for predicting no change", "least_change_taken_as_resolved": "7%"}, "dielectric constant κ": {"bar": "missed, with an error in a change of 37% (45% among films), against a bar of 15% and 90% for predicting no change", "least_change_taken_as_resolved": "57%"}, "Tauc gap": {"bar": "missed, with an error in a change of 23%, against a bar of 9% and 39% for predicting no change", "least_change_taken_as_resolved": "26%"}, "mean bond length": {"bar": "missed, with an error in a change of 2.7% among films, against a bar of 2% and 22% for predicting no change", "least_change_taken_as_resolved": "4%"}, "mean coordination number": {"bar": "missed, with an error in a change of 13% (15% among films), against a bar of 10% and 69% for predicting no change", "least_change_taken_as_resolved": "17%"}}}, "density_g_per_cm3": {"mean": 7.818, "standard_error": 0.078, "cells": 6}, "youngs_modulus_gpa": {"mean": 96.89, "standard_error": 4.335, "cells": 6}, "refractive_index": {"mean": 2.109, "standard_error": 0.013, "cells": 4}, "static_dielectric_constant": {"mean": 19.998, "standard_error": 0.589, "cells": 4}, "tauc_gap_ev": {"mean": 4.629, "standard_error": 0.027, "cells": 4}, "mean_coordination": {"mean": 5.856, "standard_error": 0.046, "cells": 6}, "mean_bond_length_angstrom": {"mean": 2.0, "standard_error": 0.002, "cells": 6}, "formation_energy_ev_per_atom": {"mean": -3.093, "standard_error": 0.006, "cells": 6}, "reuss_lower_bound_on_youngs_modulus_gpa": 85.189, "neighbours": {"Lu": {"O": {"number": 6.333, "median_distance_angstrom": 2.247}}, "O": {"Lu": {"number": 0.264, "median_distance_angstrom": 2.247}, "Ta": {"number": 2.176, "median_distance_angstrom": 1.971}}, "Ta": {"O": {"number": 5.802, "median_distance_angstrom": 1.971}}}, "spectrum": {"note": "Near and below the gap it includes the defect states that so fast a quench leaves.", "photon_energy_ev": [3.6, 4.1, 4.6, 5.1, 5.6, 6.1, 6.6, 7.1, 7.6], "epsilon_2": [0.0, 0.0, 0.032, 0.66, 2.469, 4.313, 5.408, 5.543, 5.184]}, "notes_on_the_results": {"remarks": ["HSE06's highest filled and lowest empty levels at Γ, which may be a defect's, lie 4.61, 4.82, 4.69, 4.45 eV apart in the cells. It puts the six levels on each side of the gap 1.06 eV further apart, on average, than r²SCAN does.", "Tauc's line is fitted to the cells' mean r²SCAN spectrum of independent electrons, raised by that much, where α is 30,000 to 200,000 cm⁻¹. α first reaches 10,000 cm⁻¹ at 4.75 eV and 100,000 cm⁻¹ at 5.25 eV.", "The cells' own indices are 2.073, 2.126, 2.107, 2.128, and those cells' mean density is 7.800 g/cm³."]}, "run_times": ["melt and quench on the learned potential PET-MAD-S 1.6 (with VASP's single points, to correct its pressure), 6 runs (102 atoms): 4,783 to 5,359 s each on 4 vCPUs (Intel Xeon).", "r²SCAN+rVV10 relaxation in VASP, 6 runs (102 atoms): 1,068 to 5,495 s each on 16 vCPUs (AMD EPYC).", "r²SCAN response to a field in VASP, 4 runs (102 atoms): 2,203 to 3,880 s each on 16 vCPUs (AMD EPYC, Intel Xeon).", "r²SCAN+rVV10 force constants in VASP, 4 runs (102 atoms): 693 to 1,067 s each on 16 vCPUs (AMD EPYC).", "r²SCAN+rVV10 elastic constants in VASP, 6 runs (102 atoms): 1,336 to 2,113 s each on 16 vCPUs (AMD EPYC, Intel Xeon).", "HSE06 levels in VASP, 4 runs (102 atoms): 362 to 565 s each on 16 vCPUs (AMD EPYC, Intel Xeon).", "r²SCAN optical spectrum in VASP, 4 runs (102 atoms): 1,064 to 1,541 s each on 16 vCPUs (AMD EPYC)."]}